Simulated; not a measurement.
{"formula": "Hf7ZrO16", "space_group": "I-4m2", "property": "lattice thermal conductivity", "of": {"temperature_K": 300}, "method": {"name": "the phonons' Boltzmann equation with three-phonon, four-phonon and isotope scattering, and wave-like tunnelling between branches, on forces from r²SCAN", "program": "The DFT code, phono3py 4.13 and FourPhonon 1.3, with our own scripts for the force constants", "known_error": "In our tests near 300 K, some in PBEsol, crystals that were too anharmonic for this method or had imaginary modes came out at 0.3 to 4 times the measured value."}, "notes": ["The conductivity is the ordered model's. Scattering by disorder is left out, so the disordered alloy's may be several times lower, above all where it mixes unlike masses.", "Wavevectors q are in the reciprocal axes of the conventional cell.", "The values leave out spin–orbit coupling.", "The remaining notes are on the crystal's structure and ground state.", "The gap in r²SCAN is typically 20 to 30% too narrow, by our tests."], "caution": "Some of these results are doubtful; see the notes after them.", "structure": {"cell": {"a": 7.16, "c": 10.412}, "sites": [["Hf", "2a", 0, 0, 0], ["Hf", "4f", 0, 0.5, 0.0005], ["Hf", "8h", 0.2501, 0.7501, 0.25], ["Zr", "2b", 0, 0, 0.5], ["O", "8i", 0.2484, 0, 0.152], ["O", "8i", 0.2504, 0, 0.9021], ["O", "8i", 0.2503, 0, 0.6521], ["O", "8i", 0.2515, 0, 0.4013]], "relaxed_in": "r²SCAN", "starting_structure": "an ordered model of a disordered alloy, made by putting other elements into a structure from the Materials Project or the Crystallography Open Database and relaxing it with the learned potential PET-OMat"}, "values": {"conductivity_W_per_m_K": null}, "ground_state": {"method": "r²SCAN", "program": "dft", "energy_above_hull_meV_per_atom": 45, "magnetic_order": "none"}, "notes_on_the_results": {"notes": ["The conductivity isn't settled, since at 300 K the calculated widths of its phonons are on average 8.1% of their frequencies, and we trust this perturbation theory only up to 8%. The fitted force constants give no imaginary phonon.", "The solution itself came to 3.08 W/(m K), as a mean over directions. That and the figures below may be far off, and count as no values. In our tests, crystals that were too anharmonic mostly came out at 0.4 to 0.9 times their measured conductivities, but CuI at 4 times. The force constants were fitted to the forces in 58 randomly displaced supercells, with Born charges found by perturbation theory with r²SCAN.", "By direction, the solution came to 3.10 W/(m K) in the plane of a and b, and 3.03 along c.", "The heat capacity is 2.83 MJ/(m³ K). In displacements as large as classical thermal motion's, the cubic forces are 12% of the harmonic ones. The strongest bonds set that figure, which says little of a loosely held atom. Over all the modes, most of which carry little heat, the phonons' widths are on average 8.1% of their frequencies. Four-phonon collisions make 13% of the scattering of those that carry the heat.", "Half of the heat is carried by phonons below 141 cm⁻¹, and nine tenths below 502, in a spectrum that reaches 731. Half is carried by free paths of over 1.3 nm, in modes that hold 8.8% of the heat capacity. Half is carried by phonons that are faster than 3.7 km/s, and half by those that live longer than 0.36 ps. These medians follow whichever modes still carry the heat, so more scattering can raise them.", "By frequency, in steps of 100 cm⁻¹ from zero, the shares of the heat are 42, 13, 10, 13, 11 and 8%, with 2% above 600. By branch, counted from the lowest at each wavevector, the first 6 carry 9, 15, 11, 2, 1 and 2%, and the other 66 together 60%.", "These are the 8 modes with the largest shares of the heat on this mesh of 250 wavevectors, each with its number of equivalent wavevectors, its frequency, speed and lifetime, and their joint share: branch 2 at q = (1/5, 0, 1/5), ×8, 37 cm⁻¹, 4.5 km/s, 6.4 ps, 5.5%; branch 3 at q = (0, 0, 1/5), ×2, 36 cm⁻¹, 5.6 km/s, 14 ps, 3.5%; branch 2 at q = (1/5, 1/5, 1/5), ×8, 41 cm⁻¹, 4.4 km/s, 3.9 ps, 2.9%; branch 3 at q = (1/5, 0, 0), ×4, 57 cm⁻¹, 5.7 km/s, 3.1 ps, 2.9%; branch 3 at q = (1/5, 0, 1/5), ×8, 58 cm⁻¹, 5.3 km/s, 1.9 ps, 2.3%; branch 2 at q = (1/5, 0, 2/5), ×8, 52 cm⁻¹, 3.9 km/s, 3.2 ps, 1.6%; branch 1 at q = (2/5, 1/5, 1/5), ×16, 54 cm⁻¹, 3.7 km/s, 1.9 ps, 1.5%; branch 1 at q = (2/5, 0, 1/5), ×8, 52 cm⁻¹, 4.0 km/s, 2.4 ps, 1.2%. The modes nearest Γ also stand for the longer waves that the mesh misses, so their shares, and those of the lowest frequencies, depend on the mesh.", "It would be 11% higher without four-phonon scattering, the same with one isotope of each element, and 1% lower by relaxation times, which treat every collision as resisting the flow. Tunnelling between modes gives 37% of it, or 1.1 W/(m K), which is left out of the shares of the heat above. Tunnelling isn't calculated again for any figure in grains, with one isotope or without four-phonon scattering. Our own correction for the longest sound waves, which phono3py's mesh samples poorly, gives 5% of the conductivity. In grains of 100 nm, whose walls scatter every phonon, it is 2.95 W/(m K), or 96% as much.", "At 300 K its phonons are strongly damped. Heat then also shifts their frequencies, which is left out, and can change the value by a third or more. This cell is nearly made up of copies of a smaller one, whose branches it folds together, so tunnelling's share isn't settled. In our test, on structures that a learned potential relaxed and with its forces, practically pure MgO, Si and AlN in cells of 16 to 64 atoms got 11 to 25% less conductivity than in their own cells, and up to 22% of it counted as tunnelling, against under 1%.", "A separate calculation of its harmonic spectrum, by frozen waves, found no imaginary mode at its own wavevectors."]}, "run_times": {"this_property": ["Drawing of randomly displaced supercells: 3 s on 4 vCPUs (AMD EPYC).", "r²SCAN single point, 42 runs: from 14 s (120 atoms, 2 k-points) to 65 s (120 atoms, 9 k-points) on 16 vCPUs (AMD EPYC), summing to 16 min.", "r²SCAN single point, 20 runs: from 27 s to 41 s (both of those: 72 atoms, 4 k-points) on 4 vCPUs (AMD EPYC), summing to 12 min.", "r²SCAN DFPT permittivity and Born charges with their ground state (24 atoms, 75 k-points, 75-point k-mesh for the density and further k-points of its own for the field's response): 11 s on 16 vCPUs (AMD EPYC).", "phono3py and FourPhonon, phonon Boltzmann transport with three-phonon scattering and randomly sampled four-phonon processes, after a fit of force constants to given forces (24 atoms, 250 three-phonon q-points): 3.8 min on 16 vCPUs (Intel Xeon).", "Together these used 6.2 vCPU-hours."]}}